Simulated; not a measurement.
{"formula": "LaMg3Bi3", "space_group": "R-3", "property": "point defect", "of": {"defect": "Te on Bi's site"}, "method": {"name": "HSE06 supercell at one k-point, with the atoms held where r²SCAN+rVV10 left them after a search in PBEsol, and corrected for its size", "program": "VASP 6.6.1, with our DFT code for the band gap and the permittivities, and pydefect 0.10.1 for the correction"}, "notes": ["Charges from +1 to −1 were calculated, in a supercell of 56 atoms whose images lie 12.2 Å apart. There, at one mean-value k-point, away from Γ, VASP relaxed ten defect structures with PBEsol, and then, with r²SCAN+rVV10, the best at each charge that the defect held. A relaxation stops, often at its first step in the second functional, once it is predicted to gain under 4 meV more in the first or 8 meV in the second, and that gain is counted. One that runs out of steps may have up to 50 meV left. The size correction (after Kumagai and Oba) uses a static permittivity of 18 to 24 by axis.", "Only the nearest neighbours are listed, so longer bonds may be left out.", "A shallow level's depth isn't the hybrid's own, since the model takes its mass and permittivity from the study in r²SCAN.", "The remaining notes are on the crystal's structure and ground state.", "Without spin–orbit coupling, the gap in r²SCAN+rVV10 of a compound of Pb, Bi or Po can be far wider than the real one, as it is in PbTe and Bi₂Te₃.", "With spin–orbit coupling a gap in r²SCAN+rVV10 is usually too narrow, so it needn't be nearer the real one than the gap without."], "caution": "Some of these results are doubtful; see the notes after them.", "values": {"host_band_gap_eV": 1.04, "stable_charges": [1, 0], "further_charges_may_be_stable": true, "transition_levels": [{"charges": "+1/0", "above_valence_band_eV": 1.03, "below_conduction_band_eV": 0.01, "kind": "shallow donor"}]}, "structure": {"cell": {"a": 8.25, "c": 22.95}, "sites": [["La", "6c", 0, 0, 0.1663], ["Mg", "18f", 0.0022, 0.3343, 0.6235], ["Bi", "18f", 0.0014, 0.3319, 0.42]], "relaxed_in": "r²SCAN+rVV10", "starting_structure": "a guess, made by putting other elements into another crystal's structure, and relaxing or resizing it with learned potentials"}, "ground_state": {"method": "r²SCAN+rVV10", "program": "our DFT code", "energy_above_hull_meV_per_atom": 0, "magnetic_order": "none"}, "notes_on_the_results": {"notes": ["VASP then ran HSE06 on three of the defect's structures and on the perfect cell, with the atoms held. Those are the states that were stable in r²SCAN or might become so, and the hybrid hasn't tested any other charge. The valence-band top is the perfect cell's highest level, moved by r²SCAN's step from its k-point to the true top, and the gap of 1.0 eV is HSE06's by our DFT code. These values leave out spin–orbit coupling, which narrows the ground state's gap by 0.48 eV.", "As the Fermi level rises through the gap, the defect's charge goes from +1 to 0. (+1/0) is shallow: no deeper state of its electron was found, and a hydrogen-like model with a calculated band mass of 0.45 free-electron masses binds it by roughly 0.015 eV. No negative state was found to be stable in the gap (though the crossing (+1/−1) lies only 0.14 eV inside the conduction band).", "Counting from the valence-band top, the study from r²SCAN+rVV10's energies, in the same gap, has (+1/0) at 1.02 eV.", "At a charge of +1, it has 4 Mg at 2.90 to 2.98 Å and 2 La at 3.41 Å, where Bi had 4 Mg at 2.91 to 2.98 Å and 2 La at 3.31 Å.", "Much of the conduction-band bottom lies on La, whose 4f levels r²SCAN+rVV10 misplaces, so the defect's levels are less sure than usual. At a charge of −1 the extra electrons spread widely from each of the search's usual starting structures that settled in PBEsol, whose conduction band lies too low. So four distorted starting structures were relaxed again at a k-point where that band lies 0.06 eV higher. None gave a settled structure with those electrons localised in the gap. A DX centre isn't ruled out."], "on_the_method": {"known_error": "Twenty donors' levels were 0.13 eV from measured ones on average, but the eight deeper than 0.1 eV were 0.3 off and the worst 1.2."}}, "run_times": {"this_property": ["Our DFT code, r²SCAN single point, 2 runs (14 atoms): 7 s (25 k-points) and 18 s (98 k-points) on 4 vCPUs (AMD EPYC).", "Our DFT code, r²SCAN single point with band energies, 2 runs (14 atoms, 25 k-points): 8 s (bands at 32 k-points) and 15 s (bands at 44 k-points) on 16 vCPUs (AMD EPYC).", "Our DFT code, r²SCAN single point with band energies (14 atoms, 25 k-points, bands at 15 k-points): 11 s on 4 vCPUs (AMD EPYC).", "Our DFT code, HSE06 single point with band energies (14 atoms, 50 k-points, bands at 1 k-point): 2.5 min on 16 vCPUs (AMD EPYC).", "Our DFT code, r²SCAN single point with band energies (14 atoms, 50 k-points, bands at 4 k-points): 26 s on 4 vCPUs (Intel Xeon).", "Our DFT code, r²SCAN DFPT Γ-point phonons, permittivity and Born charges with their ground state (14 atoms, 4×4×4 k-mesh, 6×6×6 k-mesh for the density and further k-points of its own for the field's response): 3.4 min on 16 vCPUs (AMD EPYC).", "pydefect, finite-size charge corrections, 12 runs: 2 to 3 s each on 4 vCPUs, summing to 25 s.", "Its runs, timed or not, include those on the perfect crystal, and the semilocal search for the defect's structures."]}}